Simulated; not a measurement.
{"formula": "Li2BaPaF8", "space_group": "I-4", "property": "relaxed structure and formation energy", "method": {"name": "r²SCAN", "program": "dft", "known_error": "On compounds of Pa to Cm in our tests, with or without rVV10, it missed over 50 measured formation enthalpies by 0.07 to 0.08 eV per atom and 147 volumes by 2.2% on average. Its competing phases and elements may have used any of our builds. Put on one zero, their energies agreed within 0.13 meV per atom in nine of ten, but about one magnetic run in fifty ended in another state."}, "notes": ["A learned potential took the relaxation's first steps, and DFT finished it. No distortion of lower symmetry was looked for, except any that an order of spins or orbitals brings, so the crystal may be unstable against one.", "The values with spin–orbit coupling rest on a further run, with no atom moved and the spins started along c. All the others leave it out. With Pa to Cm we haven't tested the coupling's effect on the formation energy against measurement, and it can differ much between functionals and between programs.", "The hull is built from a list of measured and predicted phases of these elements, in the same method. Most of those were relaxed by a learned potential and then loosely by DFT, which in a few left the potential's cell as it was.", "In our tests the cohesive energies of Th to Cm missed by up to 1 eV per atom.", "A label such as Li1 counts that element's sites, in the structure's order.", "The formation energy is relative to bcc Li, bcc Ba, tetragonal Pa and F₂ molecules.", "Our list of phases has no other structure of this formula, so none was compared.", "Few compounds of Pa have been made, so a missing competing phase is likelier than usual.", "A partly filled 5f shell has several states in r²SCAN, and a calculation can end in one that is up to 0.1 eV per atom above the lowest, with another gap and another ranking of the magnetic orders.", "The moments on protactinium are the spins alone, without the orbital moment, which opposes the spin and is usually as large or larger. The real moments on protactinium, and their order, may be quite different, or they may vanish.", "Protactinium has no stable isotope, so this crystal is radioactive.", "With spin–orbit coupling a gap in r²SCAN is usually too narrow, so it needn't be nearer the real one than the gap without.", "r²SCAN can choose the wrong magnetic order, or give one to a crystal that really has none."], "caution": "Some of these results are doubtful; see the notes after them.", "values": {"formation_energy_eV_per_atom": -3.836, "energy_above_hull_meV_per_atom": 24, "cohesive_energy_eV_per_atom": 5.39, "band_gap_eV": 1.03, "gap_is_direct": true, "least_direct_gap_eV": 1.03, "density_g_per_cm3": 5.18, "volume_Å3_per_atom": 14.28, "magnetic_order": "ferromagnetic", "kind_of_order_is_decided_in_this_method": false, "net_moment_μB_per_formula_unit": 1.0, "formation_energy_with_spin_orbit_eV_per_atom": -3.835, "band_gap_with_spin_orbit_eV": 0.89, "dimensions_of_bonding": 3, "is_polar": false, "nearest_neighbours_Å": {"Li–F": 1.89, "Pa–F": 2.27, "Ba–F": 2.61}, "neighbours": {"Li1": "4 F at 1.91 Å [LiF₄ tetrahedron]", "Li2": "4 F at 1.89 Å [LiF₄, with angles of 99 and 134°]", "Ba": "8 F (4 at 2.61 and 4 at 2.69 Å) [BaF₈ triangular dodecahedron]", "Pa": "8 F (4 at 2.27 and 4 at 2.37 Å) [PaF₈ triangular dodecahedron]", "F1": "1 Li at 1.91 Å, 1 Pa at 2.37 Å and 1 Ba at 2.61 Å", "F2": "1 Li at 1.89 Å, 1 Pa at 2.27 Å and 1 Ba at 2.69 Å"}, "shortest_distances_of_other_pairs_Å": {"Li–Ba": 3.78, "Li–Pa": 3.78}, "lowest_mixture_of_other_formulas": [{"formula": "BaPaF6", "space_group": "P-1", "share_of_atoms": 0.667, "formation_energy_eV_per_atom": -4.204, "structure_is_by_analogy": true}, {"formula": "LiF", "space_group": "Fm-3m", "share_of_atoms": 0.333, "formation_energy_eV_per_atom": -3.171, "structure_is_from": "the Materials Project"}], "energy_above_that_mixture_meV_per_atom": 24}, "structure": {"cell": {"a": 5.344, "c": 11.997}, "sites": [["Li", "2a", 0, 0, 0], ["Li", "2c", 0, 0.5, 0.25], ["Ba", "2b", 0, 0, 0.5], ["Pa", "2d", 0, 0.5, 0.75], ["F", "8g", 0.1178, 0.2705, 0.9105], ["F", "8g", 0.162, 0.7817, 0.3115]], "relaxed_in": "r²SCAN", "before_relaxation": {"source": "a calculated one from the Alexandria database", "space_group": "I-4", "cell": {"a": 5.452, "c": 12.046}, "sites": [["Li", "2a", 0, 0, 0], ["Li", "2c", 0, 0.5, 0.25], ["Ba", "2b", 0, 0, 0.5], ["Pa", "2d", 0, 0.5, 0.75], ["F", "8g", 0.1209, 0.2737, 0.9103], ["F", "8g", 0.169, 0.7819, 0.3115]]}}, "notes_on_the_results": {"notes": ["The lowest orders that were compared lie within 1 meV per magnetic atom of each other, so in this method the crystal would order only below about 10 K, if at all, unless other pairs of spins couple more strongly.", "Through its 4 F, each Li shares corners with 4 Ba and 4 Pa. Through its 8 F, Ba shares edges with 4 Pa, and corners with 8 Li. Through its 8 F, Pa shares edges with 4 Ba, and corners with 8 Li.", "The magnetic order is undecided, since the lowest states are too close to rank with confidence.", "The band gap is direct, at Γ. Both edges of the gap belong to the majority spin. r²SCAN puts the filled 5f levels of protactinium too high and the empty ones too low, so the real gap may be much wider than r²SCAN's, as it was by 1.5 to 2 eV in our tests of three dioxides."]}, "run_times": {"relaxation_and_ground_state": ["The learned potential PET-MAD, first guess at the structure, which DFT may not use (12 atoms): 17 s on 4 vCPUs (AMD EPYC).", "r²SCAN single point, 7 runs: from 6 s (12 atoms, 32 k-points, light settings) to 34 s (12 atoms, 245 k-points, spin-polarised) on 4 vCPUs (Intel Xeon), summing to 2.0 min.", "r²SCAN single point, 3 runs (spin-polarised): from 8 s (24 atoms, 32 k-points, light settings) to 14 s (24 atoms, 128 k-points) on 16 vCPUs, summing to 32 s.", "r²SCAN relaxation (12 atoms, 75 k-points, spin-polarised, 5 steps): 12 s on 16 vCPUs (Intel Xeon).", "r²SCAN single point with band energies, 2 runs (12 atoms, 256 k-points, spin-polarised): 14 s (bands at 3 k-points) and 21 s (bands at 49 k-points) on 16 vCPUs (Intel Xeon).", "r²SCAN single point with band energies (12 atoms, 32 k-points, bands at 10 k-points, spin-polarised): 16 s on 4 vCPUs (Intel Xeon).", "r²SCAN+SOC single point with band energies (12 atoms, 32 k-points, bands at 10 k-points): 27 s on 4 vCPUs (Intel Xeon).", "r²SCAN+SOC single point with band energies (12 atoms, 32 k-points, with a search for the band edges over many further k-points): 30 s on 16 vCPUs (Intel Xeon).", "Together these used 41 vCPU-minutes."]}}